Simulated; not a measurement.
{"formula": "Cs2Rb2ZnBi2", "space_group": "R-3m", "property": "effective masses", "method": {"name": "r²SCAN+rVV10 without spin–orbit coupling or phonons, as the bare bands' conductivity masses, averaged over each edge's carriers at 300 K", "program": "The DFT code and BoltzTraP2 26.3.1"}, "notes": ["A carrier's mass is the harmonic mean over directions.", "The distance to the next band is the least at one k-point, among the states within 0.1 eV of the edge.", "Spin–orbit coupling on its heavy atoms can change the masses markedly.", "Coordinates of k are in the reciprocal axes of the conventional cell.", "The remaining notes are on the crystal's structure and ground state.", "The ground state's two gaps alone don't show whether spin–orbit coupling has inverted the bands.", "Without spin–orbit coupling, the gap in r²SCAN+rVV10 of a compound of Pb, Bi or Po can be far wider than the real one, as it is in PbTe and Bi₂Te₃.", "With spin–orbit coupling a gap in r²SCAN+rVV10 is usually too narrow, unless the bands are inverted, so it needn't be nearer the real one than the gap without."], "caution": "Some of these results are doubtful; see the notes after them.", "values": {"electron_mass_mₑ": 0.25, "electron_masses_by_direction_mₑ": {"in the ab plane": 0.24, "along c": 0.26}, "electron_density_of_states_mass_mₑ": 0.24, "effective_density_of_conduction_states_at_300_K_per_cm3": 3e+18, "conduction_bottom_at": "Γ", "distance_to_the_next_conduction_band_eV": 1.4, "hole_mass_mₑ": 1.5, "hole_masses_by_direction_mₑ": {"in the ab plane": 1.7, "along c": 1.3}, "hole_density_of_states_mass_mₑ": 3.4, "effective_density_of_valence_states_at_300_K_per_cm3": 1.6e+20, "valence_top_at": "zone-boundary point k = (0.5, 0, 0.5)", "distance_to_the_next_valence_band_eV": 0.19}, "structure": {"cell": {"a": 6.329, "c": 31.118}, "sites": [["Cs", "6c", 0, 0, 0.2062], ["Rb", "6c", 0, 0, 0.3724], ["Zn", "3a", 0, 0, 0], ["Bi", "6c", 0, 0, 0.0817]], "relaxed_in": "r²SCAN+rVV10", "starting_structure": "a calculated one from the Open Quantum Materials Database"}, "ground_state": {"method": "r²SCAN+rVV10", "program": "dft", "energy_above_hull_meV_per_atom": 16, "magnetic_order": "none"}, "notes_on_the_results": {"notes": ["Spin–orbit coupling may invert these bands, which would make these masses false.", "With spin–orbit coupling the valence top is at Γ, so the holes' masses may differ from these."], "on_the_method": {"known_error": "Spin–orbit coupling takes much of this crystal's gap, so these masses can be far off, which our tests don't cover."}}, "run_times": {"this_property": ["r²SCAN+rVV10 single point with band energies, 2 runs (7 atoms, 64 k-points): 9 s (bands at 28 k-points) and 14 s (bands at 29 k-points) on 4 vCPUs (AMD EPYC).", "r²SCAN+rVV10 single point with band energies, 4 runs (7 atoms, 64 k-points): from 7 s to 15 s (both of those: bands at 320 k-points) on 16 vCPUs (AMD EPYC), summing to 41 s.", "BoltzTraP2, band interpolation and Boltzmann transport (7 atoms, 3 bands, 304 irreducible k-points): 9 s on 4 vCPUs (Intel Xeon).", "Together these used 13 vCPU-minutes."]}}